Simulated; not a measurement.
{"series": "Ge on Ga's site in different crystals", "what_changes": "the host, in order of its band gap", "about": "These values are gathered from the members' own records, and the series may have further members that aren't given here. A pair of members is compared in the methods that have both. The methods disagree on it if two put it in opposite orders, each by more than any stated margin, and it's otherwise too close to tell if one is within that margin. Signs are counted likewise. A percentage is null where the mean size is within the margin. Agreement between methods doesn't show that they're right.", "quantities": [{"quantity": "the donor level, at which it stops being positive, in eV below the conduction-band bottom", "methods_and_checks": ["Each member is one guest atom in a supercell at one k-point, corrected for the cell's size, and usually by a larger cell in r²SCAN, which in narrow gaps has four. With VASP its structures were searched for in PBEsol and relaxed in r²SCAN, with rVV10 where that is named. The hybrids HSE06 and DD-RSH-CAM, in our DFT code, start mainly from those and from each other's, and r²SCAN's levels are set against HSE06's band edges, so the three aren't independent. Spin–orbit coupling is left out. Where an element has several sites, members may be on different ones. A value that isn't settled is left out, and the members' own records have further doubts. On 104 measured levels r²SCAN was 14% of the gap off on average, which passed our mark. It missed on 3d metals on a site and in Ge. On 105 measured levels HSE06 was 13% of the gap off on average, which passed our mark. It missed on 3d metals on a site, on interstitials and in Ge. On 98 measured levels DD-RSH-CAM was 16% of the gap off on average, which passed our mark. It missed on 3d metals on a site, on interstitials, in Ge, on single acceptors, on interstitial hydrogen and on 3d metals. The tests of the method as it's run here weren't blind: the calculation, and our rules for which values count, were refined after results on those cases had been seen, though nothing was fitted to them. In earlier blind tests against measurement, all three passed our mark on hydrogen and missed it on single donors, and r²SCAN passed it on 3d metals and missed it on single acceptors. A level in the gap is never negative, so the tally of signs says nothing here."], "members": [{"member": "GaSb (F-43m)", "note": "A hydrogen-like model gives it in HSE06.", "r²SCAN+rVV10": 0.02, "HSE06": 0.0, "DD-RSH-CAM": 0.1}, {"member": "GaAlSb2 (P-4m2)", "note": "It has no larger supercell.", "r²SCAN+rVV10": 0.07, "HSE06": 0.03, "DD-RSH-CAM": 0.08}, {"member": "GaAs (F-43m)", "note": "A hydrogen-like model gives it in each method.", "r²SCAN": 0.01, "HSE06": 0.0, "DD-RSH-CAM": 0.0}, {"member": "Ga7AlAs8 (F-43m)", "note": "A hydrogen-like model gives it in r²SCAN and HSE06. A spread carrier makes it less sure in DD-RSH-CAM.", "r²SCAN": 0.01, "HSE06": 0.0, "DD-RSH-CAM": 0.05}, {"member": "Ga3AlAs4 (P-43m)", "note": "A hydrogen-like model gives it in r²SCAN. A spread carrier makes it less sure in HSE06 and DD-RSH-CAM.", "r²SCAN": 0.01, "HSE06": 0.02, "DD-RSH-CAM": 0.18}, {"member": "GaAlAs2 (P-4m2)", "note": "It isn't settled in r²SCAN. It has no larger supercell.", "HSE06": 0.18, "DD-RSH-CAM": 0.27}, {"member": "ZnInGaO4 (R3m)", "note": "A hydrogen-like model gives it in each method.", "r²SCAN": 0.03, "HSE06": 0.03, "DD-RSH-CAM": 0.03}, {"member": "GaP (F-43m)", "note": "It isn't settled in r²SCAN.", "HSE06": 0.27, "DD-RSH-CAM": 0.25}, {"member": "Ga3AlP4 (P-43m)", "note": "A spread carrier makes it less sure in HSE06. It isn't settled in DD-RSH-CAM.", "r²SCAN": 0.18, "HSE06": 0.23}, {"member": "GaAl3P4 (P-43m)", "note": "It isn't settled in r²SCAN and DD-RSH-CAM.", "HSE06": 0.18}, {"member": "GaN (P6_3mc)", "note": "A hydrogen-like model gives it in each method.", "r²SCAN": 0.03, "HSE06": 0.03, "DD-RSH-CAM": 0.03}, {"member": "Ga2O3 (C2/m)", "note": "A hydrogen-like model gives it in each method.", "r²SCAN": 0.03, "HSE06": 0.03, "DD-RSH-CAM": 0.03}, {"member": "Ga2O3 (R-3c)", "note": "A hydrogen-like model gives it in each method.", "r²SCAN": 0.02, "HSE06": 0.02, "DD-RSH-CAM": 0.02}], "agreement": {"margin": 0.05, "all methods": {"on_each_member's_sign": {"agree": 3, "disagree": 0, "too_close_to_tell": 9}, "on_each_pair's_order": {"agree": 25, "disagree": 0, "too_close_to_tell": 37}}, "DD-RSH-CAM against HSE06": {"on_each_member's_sign": {"agree": 2, "disagree": 0, "too_close_to_tell": 9}, "on_each_pair's_order": {"agree": 18, "disagree": 0, "too_close_to_tell": 37}, "mean_difference": 0.0391, "mean_absolute_difference_as_percent_of_the_mean_size": 77.0, "mean_absolute_difference_in_changes_between_members_as_percent_of_their_mean_size": 78.5}, "r²SCAN against HSE06": {"on_each_member's_sign": {"agree": 1, "disagree": 0, "too_close_to_tell": 7}, "on_each_pair's_order": {"agree": 7, "disagree": 0, "too_close_to_tell": 21}, "mean_difference": -0.005, "mean_absolute_difference_as_percent_of_the_mean_size": null, "mean_absolute_difference_in_changes_between_members_as_percent_of_their_mean_size": 28.9}, "r²SCAN+rVV10 against HSE06": {"on_each_member's_sign": {"agree": 0, "disagree": 0, "too_close_to_tell": 2}, "on_each_pair's_order": {"agree": 0, "disagree": 0, "too_close_to_tell": 1}, "mean_difference": 0.03, "mean_absolute_difference_as_percent_of_the_mean_size": null, "mean_absolute_difference_in_changes_between_members_as_percent_of_their_mean_size": null}}}, {"quantity": "the acceptor level, at which it turns negative, in eV above the valence-band top", "methods_and_checks": ["Each member is one guest atom in a supercell at one k-point, corrected for the cell's size, and usually by a larger cell in r²SCAN, which in narrow gaps has four. With VASP its structures were searched for in PBEsol and relaxed in r²SCAN, with rVV10 where that is named. The hybrids HSE06 and DD-RSH-CAM, in our DFT code, start mainly from those and from each other's, and r²SCAN's levels are set against HSE06's band edges, so the three aren't independent. Spin–orbit coupling is left out. Where an element has several sites, members may be on different ones. A value that isn't settled is left out, and the members' own records have further doubts. On 104 measured levels r²SCAN was 14% of the gap off on average, which passed our mark. It missed on 3d metals on a site and in Ge. On 105 measured levels HSE06 was 13% of the gap off on average, which passed our mark. It missed on 3d metals on a site, on interstitials and in Ge. On 98 measured levels DD-RSH-CAM was 16% of the gap off on average, which passed our mark. It missed on 3d metals on a site, on interstitials, in Ge, on single acceptors, on interstitial hydrogen and on 3d metals. The tests of the method as it's run here weren't blind: the calculation, and our rules for which values count, were refined after results on those cases had been seen, though nothing was fitted to them. In earlier blind tests against measurement, all three passed our mark on hydrogen and missed it on single donors, and r²SCAN passed it on 3d metals and missed it on single acceptors. A level in the gap is never negative, so the tally of signs says nothing here."], "members": [{"member": "GaSb (F-43m)", "note": "None was found in each method."}, {"member": "GaAlSb2 (P-4m2)", "note": "None was found in each method. It has no larger supercell."}, {"member": "GaAs (F-43m)", "note": "None was found in each method."}, {"member": "Ga7AlAs8 (F-43m)", "note": "None was found in each method."}, {"member": "Ga3AlAs4 (P-43m)", "note": "A spread carrier makes it less sure in DD-RSH-CAM. None was found in r²SCAN and HSE06.", "DD-RSH-CAM": 1.84}, {"member": "GaAlAs2 (P-4m2)", "note": "None is counted, though there may be one, in r²SCAN and HSE06. It has no larger supercell.", "DD-RSH-CAM": 1.92}, {"member": "ZnInGaO4 (R3m)", "note": "None is counted, though there may be one, in each method."}, {"member": "GaP (F-43m)", "note": "None is counted, though there may be one, in r²SCAN.", "HSE06": 2.22, "DD-RSH-CAM": 2.26}, {"member": "Ga3AlP4 (P-43m)", "note": "None was found in r²SCAN and HSE06. It isn't settled in DD-RSH-CAM."}, {"member": "GaAl3P4 (P-43m)", "note": "None is counted, though there may be one, in each method."}, {"member": "GaN (P6_3mc)", "note": "None was found in each method."}, {"member": "Ga2O3 (C2/m)", "note": "None was found in each method."}, {"member": "Ga2O3 (R-3c)", "note": "None was found in each method."}]}, {"quantity": "formation energy from the elements at 0 K, with the Fermi level in mid-gap, in eV", "methods_and_checks": ["The guest comes from its element at 0 K, and any atom that it replaces returns to its own, so no compound limits their chemical potentials. The Fermi level is in the middle of HSE06's gap, and each method has its own lowest charge there. The elements have r²SCAN's structures and magnetic orders in each method, but for weak moments and moves worth under 0.05 eV, and any change that r²SCAN found in a larger supercell is added in each. Unless it's noted otherwise, the r²SCAN and rev-vdW-DF2 values are VASP's, shifted by our DFT code's difference from it on single points in r²SCAN. The HSE06 value comes from the same code and supercells as its levels, with no dispersion forces. The rev-vdW-DF2 value comes from single points in VASP on r²SCAN's structures and spins, at each charge within 0.5 eV of the lowest in r²SCAN. HSE06's and rev-vdW-DF2's formation energies haven't been checked against measurements."], "members": [{"member": "GaSb (F-43m)", "r²SCAN+rVV10": 1.0, "HSE06": 1.04, "rev-vdW-DF2": 0.86}, {"member": "GaAlSb2 (P-4m2)", "note": "It has no larger supercell.", "r²SCAN+rVV10": 0.95, "HSE06": 1.01, "rev-vdW-DF2": 0.81}, {"member": "GaAs (F-43m)", "r²SCAN": 1.14, "HSE06": 1.07, "rev-vdW-DF2": 0.94}, {"member": "Ga7AlAs8 (F-43m)", "r²SCAN": 1.13, "HSE06": 1.07, "rev-vdW-DF2": 0.94}, {"member": "Ga3AlAs4 (P-43m)", "r²SCAN": 1.19, "HSE06": 1.13, "rev-vdW-DF2": 1.0}, {"member": "GaAlAs2 (P-4m2)", "note": "It has no larger supercell.", "r²SCAN": 1.19, "HSE06": 1.15, "rev-vdW-DF2": 1.0}, {"member": "ZnInGaO4 (R3m)", "r²SCAN": 0.1, "HSE06": -0.02, "rev-vdW-DF2": 0.06}, {"member": "GaP (F-43m)", "r²SCAN": 1.34, "HSE06": 1.28, "rev-vdW-DF2": 1.21}, {"member": "Ga3AlP4 (P-43m)", "r²SCAN": 1.23, "HSE06": 1.18, "rev-vdW-DF2": 1.1}, {"member": "GaAl3P4 (P-43m)", "r²SCAN": 1.03, "HSE06": 1.0, "rev-vdW-DF2": 0.9}, {"member": "GaN (P6_3mc)", "r²SCAN": 0.46, "HSE06": 0.36, "rev-vdW-DF2": 0.46}, {"member": "Ga2O3 (C2/m)", "r²SCAN": 0.1, "HSE06": -0.01, "rev-vdW-DF2": 0.12}, {"member": "Ga2O3 (R-3c)", "r²SCAN": 0.23, "HSE06": 0.16, "rev-vdW-DF2": 0.14}, {"member": "GaAl7N8 (Cm)", "r²SCAN": 0.9, "HSE06": 0.87, "rev-vdW-DF2": 0.91}], "agreement": {"margin": 0.1, "all methods": {"on_each_member's_sign": {"agree": 12, "disagree": 0, "too_close_to_tell": 2}, "on_each_pair's_order": {"agree": 58, "disagree": 0, "too_close_to_tell": 33}}, "rev-vdW-DF2 against HSE06": {"on_each_member's_sign": {"agree": 12, "disagree": 0, "too_close_to_tell": 2}, "on_each_pair's_order": {"agree": 60, "disagree": 0, "too_close_to_tell": 31}, "mean_difference": -0.06, "mean_absolute_difference_as_percent_of_the_mean_size": 13.6, "mean_absolute_difference_in_changes_between_members_as_percent_of_their_mean_size": 25.0}, "r²SCAN against HSE06": {"on_each_member's_sign": {"agree": 10, "disagree": 0, "too_close_to_tell": 2}, "on_each_pair's_order": {"agree": 52, "disagree": 0, "too_close_to_tell": 14}, "mean_difference": 0.0667, "mean_absolute_difference_as_percent_of_the_mean_size": 8.6, "mean_absolute_difference_in_changes_between_members_as_percent_of_their_mean_size": 6.2}, "r²SCAN+rVV10 against HSE06": {"on_each_member's_sign": {"agree": 2, "disagree": 0}, "on_each_pair's_order": {"agree": 0, "disagree": 0, "too_close_to_tell": 1}, "mean_difference": -0.05, "mean_absolute_difference_as_percent_of_the_mean_size": 4.9, "mean_absolute_difference_in_changes_between_members_as_percent_of_their_mean_size": null}}}]}